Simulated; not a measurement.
{"material": "amorphous Ag₂₁Te₇₉", "family": "selector and phase-change alloys", "design": {"base": "Te", "second": "Ag", "second_percent": 21, "third": null, "third_percent": 0, "fourth": null, "fourth_percent": 0}, "nominal_atomic_percent": {"Ag": 21.0, "Te": 79.0}, "method": "One cell of this glass, which learned potentials quenched from the melt and DFT then relaxed. One cell's values scatter about the glass's. The melts were cooled under a load, which was chosen to bring six trial glasses near their measured densities. So fast a quench leaves more disorder than a real glass has, and the composition may really crystallise or unmix. VASP then calculated the cells in r²SCAN+rVV10 at one k-point, without spin. A learned potential proposes how the ions follow a strain or a field, and directions in which it slides are pinned. That can leave one cell's modulus a fifth too high. The moduli are Voigt's averages, an upper bound. Neighbours are counted within 0.4 Å of the sum of their covalent radii but not across four-membered rings, and their means are over the atoms. The mean bond length averages each kind of bond's median. The formation energy is from the elements' crystals and molecules, with no correction. The electrons' responses are plain r²SCAN's. The spectrum is of independent electrons on a finer mesh, with the empty bands raised by HSE06's shift. Tauc's line is fitted where α is 100,000 to 400,000 per cm. The index is at 1550 nm, from that spectrum alone. The index leaves out the defects' absorption, below the Tauc gap or under 0.25 eV in r²SCAN. A nearly gapless cell's index can be a fifth from the others'.", "check_against_measurements": {"summary": "Against measurements on chalcogenide films and glasses, this method's mean error, and its root-mean-square error in a change, were: density 3% low and 4% (32 cases, and 1 with no value); Young's modulus 14% low and 20% (32 cases); index 7% high and 11% (18 cases); dielectric constant κ 4% high and 24% (8 cases, and 2 with no value); Tauc gap 22% low and 29% (27 cases). Over amorphous materials of all sorts, they were 1% high and 2% for 50 bond lengths, and 1% high and 13% for 53 coordination numbers. Between like materials the Tauc gap did no better than predicting no change. There were too few cases to judge dielectric constant κ. No formation energy or thermal conductivity was compared.", "properties": {"density": {"bar": "met", "least_change_taken_as_resolved": "10%"}, "Young's modulus": {"bar": "missed, with an error in a change of 20%, against a bar of 13% and 44% for predicting no change", "least_change_taken_as_resolved": "22%"}, "refractive index": {"bar": "missed, with an error in a change of 11%, against a bar of 3.5% and 22% for predicting no change", "least_change_taken_as_resolved": "13%"}, "mean bond length": {"bar": "missed, with an error in a change of 2.7% among films, against a bar of 2% and 22% for predicting no change", "least_change_taken_as_resolved": "4%"}, "mean coordination number": {"bar": "missed, with an error in a change of 13% (15% among films), against a bar of 10% and 69% for predicting no change", "least_change_taken_as_resolved": "17%"}}, "failed": {"Tauc gap, between like materials": "an error in a change of 29%, against a bar of 9% and 24% for predicting no change"}}, "atoms_in_the_cell": {"Ag": 20, "Te": 77}, "density_g_per_cm3": 6.559, "youngs_modulus_gpa": 28.715, "mean_coordination": 3.546, "mean_bond_length_angstrom": 2.881, "formation_energy_ev_per_atom": 0.068, "bulk_modulus_gpa": 26.52, "shear_modulus_gpa": 10.881, "failures": [], "structure_from_the_learned_potential": {"cubic_cell_side_angstrom": 14.373, "positions_angstrom": {"Ag": [[8.93, 12.528, 10.816], [13.162, 11.865, 11.458], [0.318, 8.445, 1.025], [10.138, 12.984, 4.861], [3.994, 5.433, 11.446], [5.278, 12.624, 13.012], [10.539, 9.192, 2.709], [2.198, 5.811, 9.145], [2.194, 5.775, 6.041], [1.146, 1.09, 11.184], [10.023, 3.963, 13.729], [13.252, 10.541, 13.998], [11.021, 11.702, 1.202], [6.309, 0.181, 2.873], [13.988, 5.79, 0.215], [10.62, 2.253, 10.738], [5.635, 8.086, 5.836], [11.533, 7.135, 8.693], [2.587, 13.822, 4.56], [13.526, 9.024, 5.595]], "Te": [[7.961, 10.217, 3.318], [8.095, 2.279, 2.624], [2.356, 12.005, 1.588], [0.833, 3.259, 5.337], [3.849, 11.655, 7.636], [6.491, 11.115, 10.541], [2.638, 1.58, 6.833], [2.99, 8.471, 6.841], [7.278, 2.584, 7.379], [11.634, 0.028, 12.331], [12.009, 6.793, 2.074], [12.155, 1.946, 2.332], [9.135, 4.697, 9.831], [10.517, 11.492, 8.704], [12.995, 3.842, 10.948], [0.458, 13.113, 9.665], [12.363, 9.601, 9.919], [9.764, 7.531, 6.679], [3.918, 1.694, 3.589], [10.88, 1.767, 4.979], [4.34, 7.659, 9.451], [1.702, 2.949, 9.254], [8.811, 12.79, 2.482], [9.788, 1.08, 0.713], [0.263, 9.19, 8.26], [13.33, 7.914, 12.846], [4.533, 9.866, 12.674], [4.581, 3.087, 9.988], [9.045, 8.047, 0.369], [7.713, 4.135, 12.26], [12.853, 13.316, 5.255], [4.517, 4.222, 7.266], [13.32, 6.306, 4.54], [4.451, 4.849, 4.155], [1.62, 9.839, 4.629], [6.294, 6.345, 7.899], [1.544, 0.667, 2.301], [6.026, 3.886, 0.735], [1.475, 7.212, 11.76], [7.571, 4.547, 5.029], [6.673, 6.746, 12.255], [7.691, 6.247, 2.61], [8.064, 9.294, 9.043], [4.486, 6.176, 14.147], [14.139, 0.558, 13.541], [3.319, 13.51, 11.148], [14.066, 6.198, 7.884], [10.113, 4.706, 2.028], [9.711, 8.84, 12.154], [7.127, 10.324, 6.58], [12.42, 13.629, 8.272], [13.176, 10.384, 2.443], [5.013, 7.467, 3.287], [11.154, 6.073, 11.245], [8.19, 0.794, 10.916], [6.148, 0.214, 5.805], [8.444, 13.102, 7.044], [5.146, 12.438, 1.502], [2.229, 3.407, 13.005], [2.95, 9.299, 0.688], [2.02, 4.784, 1.105], [10.939, 9.751, 5.507], [0.965, 12.299, 13.31], [4.621, 1.902, 13.546], [13.097, 13.52, 2.356], [2.206, 9.704, 10.795], [10.396, 4.58, 5.653], [1.436, 7.001, 3.386], [4.832, 12.032, 4.97], [1.222, 12.238, 6.285], [7.278, 0.197, 13.474], [4.622, 14.247, 8.768], [12.764, 3.444, 13.719], [9.747, 1.286, 7.789], [6.843, 9.812, 0.75], [13.476, 3.284, 7.505], [10.691, 11.539, 12.834]]}}, "structure_relaxed_by_dft": {"cubic_cell_side_angstrom": 14.476, "positions_angstrom": {"Ag": [[8.878, 12.072, 10.423], [13.53, 12.11, 11.558], [14.469, 9.161, 0.207], [10.342, 12.134, 5.476], [4.336, 5.704, 11.376], [5.219, 12.457, 13.064], [10.437, 9.524, 2.489], [2.303, 5.841, 9.28], [1.998, 5.871, 6.387], [1.172, 0.709, 11.089], [10.101, 3.927, 13.752], [13.247, 11.722, 14.242], [10.712, 12.156, 1.076], [6.708, 14.358, 2.77], [14.463, 6.133, 0.146], [9.921, 1.621, 10.398], [5.701, 8.143, 5.966], [11.478, 7.489, 8.668], [2.609, 13.996, 4.798], [13.603, 8.494, 5.864]], "Te": [[7.539, 10.168, 3.323], [8.352, 2.149, 2.861], [2.183, 12.637, 1.823], [0.707, 3.319, 5.615], [3.767, 11.764, 7.857], [6.794, 10.367, 11.552], [2.622, 1.629, 7.034], [2.948, 8.752, 6.841], [7.182, 2.583, 7.163], [11.54, 0.512, 12.435], [12.367, 6.859, 1.93], [12.637, 2.183, 2.273], [9.14, 4.271, 9.697], [10.961, 11.667, 8.521], [13.295, 4.21, 10.844], [0.416, 13.078, 9.423], [12.477, 9.774, 10.087], [9.694, 7.418, 6.581], [4.387, 1.596, 3.589], [10.728, 1.743, 4.349], [4.338, 7.925, 9.523], [1.667, 2.918, 9.465], [8.897, 12.596, 3.07], [10.032, 1.236, 0.317], [0.496, 9.421, 8.408], [13.14, 7.917, 12.635], [4.14, 9.427, 13.472], [4.592, 3.224, 10.185], [9.23, 8.278, 0.359], [7.801, 3.949, 12.236], [12.768, 13.693, 5.209], [4.571, 4.273, 7.469], [13.529, 6.039, 4.346], [4.825, 4.727, 4.174], [1.272, 9.812, 4.532], [6.294, 6.46, 8.079], [1.757, 1.136, 2.68], [6.063, 3.717, 0.486], [1.365, 6.833, 11.85], [7.705, 4.737, 4.997], [6.977, 6.656, 12.216], [7.911, 6.292, 2.474], [8.315, 9.279, 9.35], [4.71, 6.085, 14.179], [0.108, 1.324, 13.587], [3.489, 13.424, 11.165], [14.221, 6.697, 8.149], [10.258, 4.881, 1.877], [10.385, 9.153, 12.417], [7.164, 10.253, 7.039], [12.479, 14.13, 8.513], [13.048, 10.532, 2.277], [4.979, 7.508, 3.475], [11.035, 5.9, 10.936], [7.687, 0.043, 10.935], [6.093, 14.447, 5.735], [8.329, 13.209, 7.269], [4.97, 12.684, 1.351], [2.291, 3.252, 13.464], [2.496, 9.564, 1.246], [2.179, 5.012, 1.421], [11.108, 9.401, 5.181], [1.195, 12.877, 13.539], [4.671, 1.642, 13.607], [13.127, 13.608, 2.286], [2.176, 9.436, 11.367], [10.626, 4.845, 5.757], [1.758, 6.904, 3.695], [4.607, 11.987, 5.134], [0.674, 12.364, 5.925], [7.521, 14.474, 13.711], [4.71, 14.29, 8.755], [13.035, 3.847, 13.637], [9.741, 1.226, 7.432], [7.047, 10.084, 0.504], [13.487, 3.064, 7.844], [10.883, 12.171, 12.736]]}}, "run_times": ["melt and quench on the learned potential PET-MAD-S 1.6 (with VASP's single points, to correct its pressure), 6 runs (97 to 104 atoms): 4,708 to 5,902 s each on 4 vCPUs (AMD EPYC).", "r²SCAN+rVV10 relaxation in VASP, 6 runs (97 to 104 atoms): 1,238 to 3,081 s each on 16 vCPUs (AMD EPYC).", "a step, with no result, 4 runs: 96 to 354 s each on 16 vCPUs (AMD EPYC).", "r²SCAN+rVV10 elastic constants in VASP, 5 runs (97 to 104 atoms): 1,398 to 2,462 s each on 16 vCPUs (AMD EPYC, Intel Xeon).", "HSE06 levels in VASP, 4 runs (97 to 104 atoms): 287 to 372 s each on 16 vCPUs (AMD EPYC).", "r²SCAN optical spectrum in VASP, 4 runs (97 to 104 atoms): 992 to 1,500 s each on 16 vCPUs (AMD EPYC).", "r²SCAN+rVV10 elastic constants in VASP, with no result: 298 s on 16 vCPUs (AMD EPYC)."]}